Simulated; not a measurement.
{"series": "Al(CH3CH(CH2)CH3)3Br* (CH3CH(CH2)CH3 is isobutyl, C4H9), on the clean faces of conductors", "what_changes": "the face", "about": "These values are gathered from the members' own records, and the series may have further members that aren't given here. A pair of members is compared in the methods that have both. The methods disagree on it if two put it in opposite orders, each by more than any stated margin, and it's otherwise too close to tell if one is within that margin. Signs are counted likewise. A percentage is null where the mean size is within the margin. Agreement between methods doesn't show that they're right.", "quantities": [{"quantity": "the energy of Al(solid) + HBr(g) + 12 CH4(g) → Al(CH3CH(CH2)CH3)3Br* + 11 H2(g), in eV", "methods_and_checks": ["Plane-wave PAW DFT. rev-vdW-DF2 made the structures and vibrations, from starts that learned potentials proposed, and r²SCAN+rVV10, optB88-vdW and RPBE are single points on those structures. optB88-vdW is close kin to rev-vdW-DF2, so their agreement shows little, and RPBE has no dispersion, so it binds large fragments too weakly. A star marks what is adsorbed. Each fragment is alone in its cell on a clean face, where a film that grows is crowded and rough. Energies are electronic, with no zero-point energy unless they say so. Against 9 binding energies of H, O and small molecules on Ru, Rh and Ir, derived from measurements, the mean absolute error was 0.33 eV (29% of the mean size) in rev-vdW-DF2, 0.49 (43%) in r²SCAN+rVV10, 0.33 (29%) in optB88-vdW and 0.29 (25%) in RPBE. In rev-vdW-DF2, all of them were too strong. RPBE's error is mostly that of NH₃ and two alkanes, which it binds too weakly or not at all. In rev-vdW-DF2, 7 differences between them of over 0.2 eV (0.61 on average) were 25% off, and 100% had the right sign. So rev-vdW-DF2 missed our pass mark (0.2 eV and 25%, with differences under 50% off and 85% right in sign). Trends between faces are barely tested. No measured case had a halogen, a precursor or a large ligand, or was on Mo or a compound. In all 26 whole reactions that were checked against tabulated enthalpies (of metal halides, carbonyls and RuO₄), all four methods put the way from the gaseous precursor to the film too far uphill, by a mean 1.6 to 1.9 eV a molecule (47% to 57% of the mean size). Their spread doesn't show this error, and how it's shared among the steps is unknown."], "members": [{"member": "Al₃Sc(111)", "rev-vdW-DF2": 4.73, "r²SCAN+rVV10": 5.62, "optB88-vdW": 4.25, "RPBE": 8.95}, {"member": "Al₃Ta(110)", "rev-vdW-DF2": 4.87, "r²SCAN+rVV10": 5.76, "optB88-vdW": 4.38, "RPBE": 8.42}, {"member": "Al₃Ti(110)", "rev-vdW-DF2": 5.16, "r²SCAN+rVV10": 6.08, "optB88-vdW": 4.65, "RPBE": 8.76}, {"member": "D0₂₃-ZrAl₃(110)", "rev-vdW-DF2": 4.89, "r²SCAN+rVV10": 5.72, "optB88-vdW": 4.39, "RPBE": 8.49}, {"member": "γ-TiAl(110)", "rev-vdW-DF2": 5.14, "r²SCAN+rVV10": 6.01, "optB88-vdW": 4.63, "RPBE": 8.65}], "agreement": {"margin": 0.05, "all methods but RPBE": {"on_each_member's_sign": {"agree": 5, "disagree": 0}, "on_each_pair's_order": {"agree": 8, "disagree": 0, "too_close_to_tell": 2}}, "all methods": {"on_each_member's_sign": {"agree": 5, "disagree": 0}, "on_each_pair's_order": {"agree": 4, "disagree": 4, "too_close_to_tell": 2}}, "r²SCAN+rVV10 against rev-vdW-DF2": {"on_each_member's_sign": {"agree": 5, "disagree": 0}, "on_each_pair's_order": {"agree": 8, "disagree": 0, "too_close_to_tell": 2}, "mean_difference": 0.88, "mean_absolute_difference_as_percent_of_the_mean_size": 17.7, "mean_absolute_difference_in_changes_between_members_as_percent_of_their_mean_size": 17.7}, "optB88-vdW against rev-vdW-DF2": {"on_each_member's_sign": {"agree": 5, "disagree": 0}, "on_each_pair's_order": {"agree": 8, "disagree": 0, "too_close_to_tell": 2}, "mean_difference": -0.498, "mean_absolute_difference_as_percent_of_the_mean_size": 10.0, "mean_absolute_difference_in_changes_between_members_as_percent_of_their_mean_size": 7.1}, "RPBE against rev-vdW-DF2": {"on_each_member's_sign": {"agree": 5, "disagree": 0}, "on_each_pair's_order": {"agree": 4, "disagree": 4, "too_close_to_tell": 2}, "mean_difference": 3.7, "mean_absolute_difference_as_percent_of_the_mean_size": 74.5, "mean_absolute_difference_in_changes_between_members_as_percent_of_their_mean_size": 130.1}}}]}